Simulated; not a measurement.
{"formula": "AcIrH4", "space_group": "C2/c", "property": "effective masses", "method": {"name": "r²SCAN without spin–orbit coupling or phonons, as the bare bands' conductivity masses, averaged over each edge's carriers at 300 K", "program": "The DFT code and BoltzTraP2 26.3.1", "known_error": "In our tests against HSE06 with spin–orbit coupling, r²SCAN's mean masses were 8% off for the electrons of 12 semiconductors and 13% off for the holes of nine, which were mostly too light."}, "notes": ["A carrier's mass is the harmonic mean over directions.", "The distance to the next band is the least at one k-point, among the states within 0.1 eV of the edge.", "Spin–orbit coupling on its heavy atoms can change the masses markedly.", "Coordinates of k are in the reciprocal axes of the conventional cell.", "The remaining notes are on the crystal's structure and ground state.", "The gap in r²SCAN is typically 20 to 30% too narrow, by our tests.", "With spin–orbit coupling a gap in r²SCAN is usually too narrow, so it needn't be nearer the real one than the gap without."], "caution": "Some of these results are doubtful; see the notes after them.", "values": {"electron_mass_mₑ": 0.34, "electron_masses_by_direction_mₑ": {"at 8° from [10−1]": 0.2, "along b": 0.35, "at 4° from [101]": 1.1}, "electron_density_of_states_mass_mₑ": 0.65, "effective_density_of_conduction_states_at_300_K_per_cm3": 1.3e+19, "conduction_bottom_at": "near k = (0, 0.33, 0)", "distance_to_the_next_conduction_band_eV": 1.37, "hole_mass_mₑ": 2.3, "hole_masses_by_direction_mₑ": {"at 10° from [10−1]": 1.1, "along b": 4.8, "at 6° from [101]": 5.7}, "hole_density_of_states_mass_mₑ": 7.7, "effective_density_of_valence_states_at_300_K_per_cm3": 5.4e+20, "valence_top_at": "zone-boundary point k = (0.5, 0.5, −0.5)", "distance_to_the_next_valence_band_eV": 0.13}, "structure": {"cell": {"a": 8.141, "b": 4.813, "c": 7.707, "beta": 105.17}, "sites": [["Ac", "4e", 0, 0.2187, 0.25], ["Ir", "4c", 0.25, 0.25, 0], ["H", "8f", 0.0416, 0.2889, 0.912], ["H", "8f", 0.2058, 0.0546, 0.5803]], "relaxed_in": "r²SCAN", "starting_structure": "a calculated one from the Open Quantum Materials Database"}, "ground_state": {"method": "r²SCAN", "program": "dft", "energy_above_hull_meV_per_atom": 0, "magnetic_order": "none"}, "notes_on_the_results": {"notes": ["HSE06 puts the valence top near k = (0.25, 0, 0.25), so the holes' masses may differ from these."]}, "run_times": {"this_property": ["r²SCAN single point with band energies, 5 runs (12 atoms, 64 k-points): from 7 s (bands at 115 k-points) to 14 s (bands at 273 k-points) on 16 vCPUs, summing to 56 s.", "BoltzTraP2, band interpolation and Boltzmann transport (12 atoms, 5 bands, 640 irreducible k-points): 10 s on 4 vCPUs (AMD EPYC).", "Together these used 16 vCPU-minutes."]}}